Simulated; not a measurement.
{"formula": "Sc8IrAu2", "space_group": "C2/m", "property": "electric field gradients and quadrupole couplings", "method": {"name": "r²SCAN", "program": "dft", "known_error": "These runs use the DFT code's usual PAW data, as the ground state did."}, "notes": ["The gradients are for atoms at rest. Vzz is the tensor's principal value of largest size. A coupling is the size of eQVzz/h, for the isotope's tabulated quadrupole moment Q (Stone, IAEA, INDC(NDS)-0833, 2021). A site's number counts its element's sites in the structure's order.", "Spin–orbit coupling is left out, which can move the gradients at and beside Ir and Au. In our tests it moved some heavy elements' by next to nothing, and Bi's in Bi₂Se₃ by over half.", "The gradients are those of the magnetic state, whose order, uneven filling of the orbitals or slight distortion can give a site a gradient or an asymmetry that the structure's symmetry forbids. Where it makes a site's atoms differ, the largest is given. An NQR line leaves out the hyperfine field of that order, which would split it.", "The remaining notes are on the crystal's structure and ground state.", "r²SCAN can give a metal moments that are too large, or that the real one lacks, and can choose the wrong order."], "caution": "Some of these results are doubtful; see the notes after them.", "structure": {"cell": {"a": 16.013, "b": 4.795, "c": 6.412, "beta": 109.12}, "sites": [["Sc", "4i", 0.0938, 0, 0.4399], ["Sc", "4i", 0.162, 0, 0.9601], ["Sc", "4i", 0.3035, 0, 0.7067], ["Sc", "4i", 0.4744, 0, 0.2131], ["Ir", "2a", 0, 0, 0], ["Au", "4i", 0.3172, 0, 0.2985]], "relaxed_in": "r²SCAN", "starting_structure": "a guess, made by putting other elements into a known structure and scaling its cell"}, "values": {"sites": {"Sc1": {"Vzz_1e21_V_per_m2": 3.21, "asymmetry": 0.87, "isotope": "45Sc", "quadrupole_coupling_size_MHz": 17.1, "highest_NQR_line_MHz": 3.36}, "Sc2": {"Vzz_1e21_V_per_m2": -2.68, "asymmetry": 0.08, "isotope": "45Sc", "quadrupole_coupling_size_MHz": 14.3, "highest_NQR_line_MHz": 3.05}, "Sc3": {"Vzz_1e21_V_per_m2": -2.11, "asymmetry": 0.24, "isotope": "45Sc", "quadrupole_coupling_size_MHz": 11.2, "highest_NQR_line_MHz": 2.39}, "Sc4": {"Vzz_1e21_V_per_m2": 3.05, "asymmetry": 0.16, "isotope": "45Sc", "quadrupole_coupling_size_MHz": 16.2, "highest_NQR_line_MHz": 3.47}, "Ir": {"Vzz_1e21_V_per_m2": -14.2, "asymmetry": 0.14, "isotope": "191Ir", "quadrupole_coupling_size_MHz": 280, "highest_NQR_line_MHz": 141}, "Au": {"Vzz_1e21_V_per_m2": -19.4, "asymmetry": 0.51, "Vzz_axis": "along b", "isotope": "197Au", "quadrupole_coupling_size_MHz": 257, "highest_NQR_line_MHz": 134}}}, "ground_state": {"method": "r²SCAN", "program": "dft", "energy_above_hull_meV_per_atom": 10, "magnetic_order": "ferromagnetic", "kind_of_order_is_decided_in_this_method": false}, "notes_on_the_results": {"notes": ["By Löwdin's projections in the DFT code, Au's d orbitals hold 9.49 electrons, and dxy + dx²−y² − (dxz + dyz)/2 − dz² is 0.00, with z along the axis of Vzz. These counts move charge from anions to cations, so they compare only between sites with like neighbours, and to about 0.03 electron. A positive imbalance makes Vzz more positive, but uneven p orbitals, which aren't counted, often outweigh it.", "The gradient at Au is less sure than the known error says. Those of linear gold(I) were 11 to 38% too small, and those of square-planar gold(III) up to 1.9 mm/s off, most of all where the measured one is near zero.", "The gradient at Ir is less sure than the known error says.", "At Sc1, Sc2, Sc3, Sc4 and Ir, a coarser mesh of k-points may change the gradient by up to a quarter, or by 0.04 × 10²¹ V/m² where it is small.", "Where the asymmetry is near 1, Vzz's sign and axis say little.", "The remaining notes are on the crystal's structure and ground state.", "The magnetic order is undecided, since the lowest states are too close to rank with confidence."]}, "run_times": {"this_property": ["r²SCAN single point with electric field gradients (11 atoms, 960 k-points, spin-polarised): 2.8 min on 16 vCPUs (Intel Xeon).", "r²SCAN single point with electric field gradients on a coarser k-mesh as a check (11 atoms, 432 k-points, spin-polarised): 2.5 min on 16 vCPUs (Intel Xeon).", "r²SCAN single point (11 atoms, 432 k-points, spin-polarised): 71 s on 16 vCPUs (AMD EPYC).", "Together these used 1.7 vCPU-hours."]}}